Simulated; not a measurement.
{"formula": "C14H26N2O8", "space_group": "C2", "property": "refractive index and optical absorption", "method": {"name": "r²SCAN+rVV10 by independent particles, moved to HSE06's gap, without excitons, local fields, phonons or spin–orbit coupling", "program": "dft", "known_error": "In our tests on three crystals of molecules or rare-gas atoms the refractive index was 6 to 9% too high, partly because their relaxed cells are denser than the measured ones."}, "notes": ["Local fields, which are strong in a molecule or a molecular ion, would lower the index most along its bonds, and can halve the birefringence, though they hardly changed a carbonate's.", "The onsets rest on HSE06's gap, which is too narrow in such crystals, and leave out excitons, which lower a real edge and so take back much of that error, or reverse it. In our two tests, that gap lay 0.3 and 0.4 eV above the measured edge of absorption.", "Coordinates of k are in the reciprocal axes of the conventional cell.", "The remaining notes are on the crystal's structure and ground state.", "In a crystal of molecules, the gap in r²SCAN+rVV10 was typically 35 to 45% narrower than by G₀W₀ in our tests."], "values": {"refractive_index_at_long_wavelengths": 1.6, "electronic_permittivity": 2.55, "refractive_index_at_589_nm": 1.61, "refractive_index_at_589_nm_by_polarisation": {"along b": 1.52, "at 19° from a": 1.62, "at 19° from c": 1.7}, "birefringence_at_long_wavelengths": 0.164, "birefringence_at_589_nm": 0.182, "abbe_number": 47, "onset_of_direct_absorption_at_1_per_μm_eV": 4.91, "onset_above_band_gap_eV": 0.36, "onset_of_direct_absorption_at_10_per_μm_eV": 5.07, "direct_absorption_at_589_nm_per_μm": 0, "efficiency_of_an_ideal_solar_cell_0.5_μm_thick_by_direct_absorption_percent": 0.0}, "structure": {"cell": {"a": 22.332, "b": 7.022, "c": 5.219, "beta": 90.4}, "sites": [["C", "4c", 0.0086, 0, 0.1227], ["C", "4c", 0.0726, 0.4644, 0.8535], ["C", "4c", 0.072, 0.0198, 0.2002], ["C", "4c", 0.1373, 0.531, 0.8275], ["C", "4c", 0.1454, 0.6452, 0.5823], ["C", "4c", 0.1818, 0.3641, 0.8514], ["C", "4c", 0.2425, 0.432, 0.9514], ["H", "4c", 0.0238, 1.0084, 0.7236], ["H", "4c", 0.0424, 0.5864, 0.8367], ["H", "4c", 0.0647, 0.3979, 1.0397], ["H", "4c", 0.0603, 0.3624, 0.7038], ["H", "4c", 0.1183, 0.7741, 0.5919], ["H", "4c", 0.1475, 0.624, 0.99], ["H", "4c", 0.1309, 0.5637, 0.4142], ["H", "4c", 0.1554, 0.9667, 0.1099], ["H", "4c", 0.1493, 0.2073, 0.5334], ["H", "4c", 0.1648, 0.2626, 0.9914], ["H", "4c", 0.1916, 0.6894, 0.5535], ["H", "4c", 0.2109, 0.3365, 0.4692], ["H", "4c", 0.2148, 0.1361, 0.6494], ["O", "4c", 0.0844, 0.0958, 0.4068], ["O", "4c", 0.1114, 0.9576, 0.0369], ["O", "4c", 0.2166, 0.9607, 0.2103], ["O", "4c", 0.2464, 0.4579, 0.1886], ["N", "4c", 0.1894, 0.2569, 0.608]], "relaxed_in": "r²SCAN+rVV10", "starting_structure": "a measured one from the Crystallography Open Database"}, "ground_state": {"method": "r²SCAN+rVV10", "program": "dft", "energy_above_hull_meV_per_atom": 109, "magnetic_order": "none"}, "notes_on_the_results": {"notes": ["Every transition is moved up by 1.27 eV, which makes the least direct gap 4.61 eV, as in HSE06. The band gap in HSE06 is 4.55 eV, and without phonons nothing is absorbed between the two.", "The transition across r²SCAN+rVV10's least direct gap, at the zone-boundary point k = (1, 0, −0.5), is weak: its Kane energy 2|p|²/m is 0.02 eV, as a mean over polarisations. The first transition at that point whose mean Kane energy is 1 eV or more lies 1.04 eV higher.", "Direct absorption that is under 1 per μm, but can still matter in a thick piece, begins at the least direct gap of 4.61 eV.", "Some polarisation reaches 1 per μm at 4.65 eV, and at 4.94 eV all of them do, a spread of 0.29 eV. The first polarisation lies at 39° from a and the last along b, 90° apart. In between, the strongest absorption falls back to 0.91 per μm, at 4.83 eV.", "Up to 12 eV, the mean ε₂, smoothed by 0.1 eV, has 5 peaks, of which the lowest in energy and the most prominent are 0.68 at 5.2 eV, 1.4 at 6.0 eV, 2.5 at 8.0 eV and 1.7 at 9.2 eV.", "The remaining notes are on the crystal's structure and ground state.", "Its volume ends 6% smaller than in the measured structure from which it began. The calculation leaves out thermal and zero-point expansion."]}, "run_times": {"this_property": ["HSE06 single point with band energies (50 atoms, 12 k-points, bands at 5 k-points): 37 s on 16 vCPUs (Intel Xeon).", "r²SCAN+rVV10 single point with independent-particle optics (50 atoms, 48 k-points, 24-point k-mesh for the optics, 179 bands, k·p interpolation between the k-points): 43 s on 16 vCPUs (Intel Xeon).", "r²SCAN+rVV10 single point with independent-particle optics (50 atoms, 48 k-points, 1 k-point for the optics, 67 empty bands): 23 s on 16 vCPUs (AMD EPYC).", "Together these used 27 vCPU-minutes."]}}